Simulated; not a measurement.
{"formula": "Bi2MnTe4", "space_group": "R-3m", "property": "the elastic constants, and the bulk, shear and Young's moduli", "method": {"name": "small strains, starting from the crystal as relaxed in revPBE", "program": "our DFT code", "run_in": "revPBE", "as_run": ["Our DFT code strained the relaxed crystal, in revPBE."], "by_quantity": ["elastic constant C₁₁, elastic constant C₁₂, elastic constant C₁₃, elastic constant C₃₃, elastic constant C₄₄, elastic constant C₆₆: revPBE; from a calculation that gave no moduli"], "in_general": "The cell is strained slightly along each independent direction, its atoms are relaxed, and the elastic constants are read from the stresses, in the ground state's own method and magnetic order. The moduli are Hill's means for a dense polycrystal at 0 K. They say how a perfect crystal gives at first, and nothing of when it yields or breaks. Our DFT code, VASP or ABINIT gives the forces and stresses, and our own scripts fit the constants to them. Outside our DFT code they also relax the atoms, and they correct VASP's stress for its cutoff."}, "notes": ["Our DFT code strained the relaxed crystal, in revPBE."], "caution": "Some of these results are doubtful; see the notes after them.", "structure": {"cell": {"a": 4.384, "c": 52.08}, "sites": [["Bi", "6c", 0, 0, 0.4048], ["Mn", "3a", 0, 0, 0], ["Te", "6c", 0, 0, 0.1048], ["Te", "6c", 0, 0, 0.3038]], "relaxed_in": "revPBE", "starting_structure": "a measured one from the Crystallography Open Database"}, "values": {"bulk_modulus_in_GPa": null, "shear_modulus_in_GPa": null, "Young's_modulus_in_GPa": null}, "notes_on_the_results": {"notes": ["Elastic constants in GPa (atoms relaxed under strains of about 1%, x along a and y in the plane of a and b, averaged over magnetic domains): C₁₁ = 39.9, C₁₂ = 11.5, C₁₃ = 0.1, C₃₃ = 0.5, C₄₄ = 0.1, C₁₄ = 0.0.", "No moduli are given, since the strain ε₅ costs too little to tell whether the crystal is mechanically stable."], "on_the_method": {"caveats": ["Its layers, chains or molecules are all but unbound in this functional, so its volume probably depends on where the relaxation stopped."]}}, "run_times": {"this_calculation": ["Our DFT code, revPBE relaxation in a fixed cell for the elastic constants, 9 runs (14 atoms, 100 k-points, spin-polarised): from 34 s (4 steps) to 1.8 min (6 steps) on 16 vCPUs, summing to 12 min.", "Our DFT code, revPBE single point for the elastic constants (14 atoms, 100 k-points, spin-polarised): 13 s on 16 vCPUs (AMD EPYC).", "Together these used 3.3 vCPU-hours."]}}